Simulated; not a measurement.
{"formula": "Bi2O3", "space_group": "P6_3mc", "property": "electronic permittivity and Born charges", "method": {"name": "HSE06 perturbation theory, with the ions held, on the structure from r²SCAN", "program": "dft", "known_error": "In our tests of HSE06 on 19 crystals without moments, the electronic permittivity was typically 2% from the measured one, and at worst 35% too low."}, "notes": ["The indices and the reflectance, at normal incidence, hold well below the gap and above the vibrations, and the polarisability is by Clausius and Mossotti's relation. A single permittivity is a mean over directions, and the single index and the reflectance follow from the mean electronic permittivity. The principal indices are listed lowest first, and the birefringence is their spread.", "Tensors have x along a and y in the plane of a and b, and a Born tensor is that of the atom at its site's listed position, with a row for each direction of the field. An element's sites are numbered in the structure's order.", "The values leave out spin–orbit coupling.", "The remaining notes are on the crystal's structure and ground state.", "A real form can lie above another if it is made at high pressure or temperature. DFT can also misrank two forms, as r²SCAN puts rutile above anatase, and hcp Co above bcc.", "The gap in r²SCAN is typically 20 to 30% too narrow, by our tests.", "With spin–orbit coupling a gap in r²SCAN is usually too narrow, so it needn't be nearer the real one than the gap without."], "caution": "Some of these results are doubtful; see the notes after them.", "values": {"electronic_permittivity": 6.68, "refractive_index": 2.59, "principal_refractive_indices": [2.574, 2.591, 2.591], "birefringence": 0.016, "reflectance_below_the_gap": 0.196, "electronic_polarisability_Å3_per_formula_unit": 11.9, "electronic_permittivity_tensor": [[6.71, 0, 0], [0, 6.71, 0], [0, 0, 6.63]], "born_charges_e": [{"site": "Bi1", "mean": 3.85, "tensor": [[4.11, 0, 0], [0, 4.11, 0], [0, 0, 3.33]]}, {"site": "Bi2", "mean": 4.84, "tensor": [[4.52, 0.63, 0.29], [0.63, 5.25, -0.17], [0.14, -0.08, 4.75]]}, {"site": "O1", "mean": -3.03, "tensor": [[-2.62, -1.01, -0.58], [-1.01, -3.79, 0.34], [-0.2, 0.12, -2.68]]}, {"site": "O2", "mean": -3.09, "tensor": [[-3.05, -0.01, 0.22], [-0.01, -3.06, -0.13], [-0.04, 0.02, -3.17]]}]}, "measured": ["Measured on Bi2O3 (monoclinic, P21/c): refractive index 2.45 (at 589 nm, only one index listed).", "Measured on Bi2O3 (P21/c): refractive index 2.45 (at 589 nm).", "Measured on Bi2O3 (cubic): refractive index 2.42 (at 589 nm)."], "structure": {"cell": {"a": 7.692, "c": 5.952}, "sites": [["Bi", "2b", "1/3", "2/3", 0], ["Bi", "6c", 0.1748, 0.8252, 0.504], ["O", "6c", 0.1267, 0.8733, 0.1125], ["O", "6c", 0.4608, 0.5392, 0.7832]], "relaxed_in": "r²SCAN", "starting_structure": "a calculated one from the Materials Project"}, "ground_state": {"method": "r²SCAN", "program": "dft", "energy_above_hull_meV_per_atom": 52, "magnetic_order": "none"}, "notes_on_the_results": {"notes": ["The structure's stability wasn't tested in HSE06. In r²SCAN a vibration at Γ is imaginary, at 79i cm⁻¹.", "The remaining notes are on the crystal's structure and ground state.", "The crystal lies 52 meV per atom above another structure of this formula, a measured one (COD 1526458) in space group P2_1/c."]}, "run_times": {"this_property": ["HSE06 single point (20 atoms, 3×3×3 k-mesh): 35 s on 16 vCPUs (AMD EPYC).", "HSE06 DFPT permittivity and Born charges with their ground state (20 atoms, 3×3×3 k-mesh, 6×6×6 k-mesh for the field's response in a reduced basis, 2×2×2 k-mesh for the exact exchange in that response): 26 min on 32 vCPUs (AMD EPYC).", "Together these used 14 vCPU-hours."]}}